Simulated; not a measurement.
{"formula": "MgSnGeBr6", "space_group": "P4_2nm", "property": "relaxed structure and formation energy", "method": {"name": "r²SCAN+rVV10", "program": "dft"}, "notes": ["A learned potential took the relaxation's first steps, and DFT finished it. No distortion of lower symmetry was looked for, except any that an order of spins or orbitals brings, so the crystal may be unstable against one.", "The values with spin–orbit coupling rest on a further run, with no atom moved. All the others leave it out.", "The hull is built from a list of measured and predicted phases of these elements, in the same method. Most of those were relaxed by a learned potential and then loosely by DFT, which in a few left the potential's cell as it was.", "A label such as Br1 counts that element's sites, in the structure's order.", "Our list of phases has no other structure of this formula, so none was compared.", "The gap of a halide in r²SCAN+rVV10 is typically 25 to 35% too narrow, by our tests."], "structure": {"cell": {"a": 6.663, "c": 12.413}, "sites": [["Mg", "2a", 0, 0, 0], ["Sn", "2a", 0, 0, 0.3336], ["Ge", "2a", 0, 0, 0.6673], ["Br", "4c", 0.1863, 0.1863, 0.8365], ["Br", "4c", 0.2011, 0.2011, 0.1535], ["Br", "4c", 0.2159, 0.2159, 0.5063]], "relaxed_in": "r²SCAN+rVV10", "before_relaxation": {"source": "a calculated one from the Alexandria database", "space_group": "P4_2nm", "cell": {"a": 6.765, "c": 12.623}, "sites": [["Mg", "2a", 0, 0, 0], ["Sn", "2a", 0, 0, 0.3333], ["Ge", "2a", 0, 0, 0.6669], ["Br", "4c", 0.1846, 0.1846, 0.8371], ["Br", "4c", 0.1992, 0.1992, 0.153], ["Br", "4c", 0.2132, 0.2132, 0.5066]]}}, "values": {"formation_energy_eV_per_atom": -0.963, "energy_above_hull_meV_per_atom": 72, "cohesive_energy_eV_per_atom": 2.99, "band_gap_eV": 2.38, "gap_is_direct": false, "least_direct_gap_eV": 2.62, "density_g_per_cm3": 4.19, "volume_Å3_per_atom": 30.62, "magnetic_order": "none", "formation_energy_with_spin_orbit_eV_per_atom": -0.957, "band_gap_with_spin_orbit_eV": 2.34, "least_direct_gap_with_spin_orbit_eV": 2.55, "dimensions_of_bonding": 3, "is_polar": true, "nearest_neighbours_Å": {"Mg–Br": 2.68, "Ge–Br": 2.74, "Sn–Br": 2.93}, "neighbours": {"Mg": "6 Br (4 at 2.68 and 2 at 2.69 Å) [MgBr₆ octahedron, angles 82 to 94°]", "Sn": "6 Br (2 at 2.93 and 4 at 2.96 Å) [SnBr₆ octahedron, angles 81 to 96°]", "Ge": "6 Br (2 at 2.74, 2 at 2.82 and 2 at 2.85 Å) [GeBr₆ octahedron, angles 80 to 95°]", "Br1": "1 Mg at 2.68 Å, 1 Ge at 2.74 Å and 1 Sn at 2.96 Å", "Br2": "1 Mg at 2.69 Å, 1 Ge at 2.82 Å and 1 Sn at 2.93 Å", "Br3": "1 Mg at 2.68 Å, 1 Ge at 2.85 Å and 1 Sn at 2.96 Å"}, "lowest_mixture_of_other_formulas": [{"formula": "GeBr2", "space_group": "P2_1/c", "share_of_atoms": 0.333, "formation_energy_eV_per_atom": -0.563, "structure_is_from": "the Materials Project"}, {"formula": "MgBr2", "space_group": "P-3m1", "share_of_atoms": 0.333, "formation_energy_eV_per_atom": -1.71, "structure_is_from": "the Materials Project"}, {"formula": "SnBr2", "space_group": "Pnma", "share_of_atoms": 0.333, "formation_energy_eV_per_atom": -0.832, "structure_is_from": "the Materials Project"}], "energy_above_that_mixture_meV_per_atom": 72}, "notes_on_the_results": {"notes": ["Through its 6 Br, Mg shares edges with 1 Sn and 1 Ge, and corners with 4 Sn and 4 Ge. Through its 6 Br, Sn shares edges with 1 Mg and 1 Ge, and corners with 4 Mg and 4 Ge. Through its 6 Br, Ge shares edges with 1 Mg and 1 Sn, and corners with 4 Mg and 4 Sn.", "The formation energy is relative to hcp Mg, grey Sn, diamond Ge and solid Br₂.", "No moments survive from a start with parallel spins.", "The band gap is indirect, from Γ to a point near k = (0.25, 0.25, 0). The least direct gap lies at a point near k = (0.2, 0.2, 0). Here k is in the reciprocal axes of the conventional cell."], "on_the_method": {"known_error": "On compounds with a large volume per atom in our tests, it missed measured formation enthalpies by 0.06 eV per atom and volumes by 1.7% on average. Its competing phases and elements may have used any of our builds. Put on one zero, their energies agreed within 0.13 meV per atom in nine of ten, but about one magnetic run in fifty ended in another state."}}, "run_times": {"relaxation_and_ground_state": ["The learned potential PET-MAD, first guess at the structure, which DFT may not use (18 atoms): 7 s on 4 vCPUs (AMD EPYC).", "r²SCAN+rVV10 single point, 3 runs (18 atoms): from 16 s (18 k-points) to 29 s (16 k-points, spin-polarised) on 4 vCPUs (Intel Xeon), summing to 73 s.", "r²SCAN+rVV10 relaxation (18 atoms, 16 k-points, 5 steps): 30 s on 4 vCPUs (Intel Xeon).", "r²SCAN+rVV10 single point with band energies, 2 runs (18 atoms, 16 k-points): 8 s (bands at 17 k-points) and 32 s (bands at 31 k-points) on 16 vCPUs (Intel Xeon).", "r²SCAN+rVV10+SOC single point with band energies (18 atoms, 18 k-points, bands at 11 k-points): 19 s on 16 vCPUs (Intel Xeon).", "Together these used 23 vCPU-minutes."]}}